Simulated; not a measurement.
{"formula": "Ti2Nb4In3C3", "space_group": "C2/c", "property": "electric field gradients and quadrupole couplings", "method": {"name": "r²SCAN", "program": "dft", "known_error": "In our tests on 74 crystals, 83 quadrupole couplings of various elements lay typically 10% from the measured ones, and within 25% four times in five, though small ones can be far off."}, "notes": ["The gradients are for atoms at rest. Vzz is the tensor's principal value of largest size. A coupling is the size of eQVzz/h, for the isotope's tabulated quadrupole moment Q (Stone, IAEA, INDC(NDS)-0833, 2021). A site's number counts its element's sites in the structure's order.", "Spin–orbit coupling is left out, which can move the gradients at and beside In. In our tests it moved some heavy elements' by next to nothing, and Bi's in Bi₂Se₃ by over half."], "caution": "Some of these results are doubtful; see the notes after them.", "values": {"sites": {"Ti": {"Vzz_1e21_V_per_m2": 1.74, "asymmetry": 0.2, "isotope": "49Ti", "quadrupole_coupling_size_MHz": 10.4, "highest_NQR_line_MHz": 2.21}, "Nb1": {"Vzz_1e21_V_per_m2": 4.02, "asymmetry": 0.15, "isotope": "93Nb", "quadrupole_coupling_size_MHz": 31.1, "highest_NQR_line_MHz": 5.17}, "Nb2": {"Vzz_1e21_V_per_m2": 3.97, "asymmetry": 0.19, "isotope": "93Nb", "quadrupole_coupling_size_MHz": 30.7, "highest_NQR_line_MHz": 5.11}, "In1": {"Vzz_1e21_V_per_m2": -21.4, "asymmetry": 0.03, "Vzz_axis": "at 37° to its shortest bond (to Ti)", "isotope": "115In", "quadrupole_coupling_size_MHz": 399, "highest_NQR_line_MHz": 66.5}, "In2": {"Vzz_1e21_V_per_m2": -21.5, "asymmetry": 0.03, "Vzz_axis": "at 36° to its shortest bond (to Ti)", "isotope": "115In", "quadrupole_coupling_size_MHz": 401, "highest_NQR_line_MHz": 66.9}, "C1": {"Vzz_1e21_V_per_m2": 0.35, "asymmetry": 0.09}, "C2": {"Vzz_1e21_V_per_m2": 0.26, "asymmetry": 0.74}}}, "structure": {"cell": {"a": 9.447, "b": 5.457, "c": 14.769, "beta": 102.3}, "sites": [["Ti", "8f", 0.0554, 0.0826, 0.9186], ["Nb", "8f", 0.1106, 0.4146, 0.0822], ["Nb", "8f", 0.2235, 0.4172, 0.4177], ["In", "4e", 0, 0.5874, 0.25], ["In", "8f", 0.1649, 0.0816, 0.2503], ["C", "4c", 0.25, 0.25, 0], ["C", "8f", 0.0821, 0.2464, 0.5001]], "relaxed_in": "r²SCAN", "starting_structure": "a calculated one from the Open Quantum Materials Database"}, "ground_state": {"method": "r²SCAN", "program": "dft", "energy_above_hull_meV_per_atom": 2, "magnetic_order": "none"}, "notes_on_the_results": {"notes": ["By Löwdin's projections, In1's p orbital along the axis of Vzz holds 1.01 electrons, and the two across it 0.65 each on average; In2's p orbital along the axis of Vzz holds 1.01 electrons, and the two across it 0.65 each on average. These counts move charge from anions to cations, so they compare only between sites with like neighbours, and to about 0.03 electron. In our tests such counts followed large changes of a gradient, but not always those of about 10%.", "At Ti, Nb1, Nb2, C1 and C2, a coarser mesh of k-points may change the gradient by up to a quarter, or by 0.04 × 10²¹ V/m² where it is small."]}, "run_times": {"this_property": ["r²SCAN single point with electric field gradients, 2 runs (24 atoms): 30 s (576 k-points) and 33 s (243 k-points) on 16 vCPUs.", "r²SCAN single point (24 atoms, 243 k-points): 36 s on 16 vCPUs (Intel Xeon).", "Together these used 26 vCPU-minutes."]}}